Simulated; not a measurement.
{"material": "amorphous SiO₂/largely crystalline HfO₂ with an oxide layer of 50% B and 50% Pa, at 3.6×10¹⁴ cations/cm²", "family": "thinner and thicker dipole layers between amorphous silica and largely crystalline hafnia", "design": {"dopant": "Pa", "codopant": "B", "share": 50, "cations": 4}, "added_cations_1e14_per_cm2": {"B": 1.81, "Pa": 1.81}, "method": "Learned potentials made this structure. NEP89 quenched the two films, and PET-MAD relaxed them, and then, with every mass set to 25 u, melted the middle of the stack at 5000 K, held it at 3200 K for 4.5 ps, cooled it to 1400 K in 9 ps and then to 100 K, and relaxed it. r²SCAN at 500 eV (PAW, Γ point, dipole correction) then relaxed it for up to 12 steps, towards 0.12 eV/Å. Atoms tagged 0 stayed where the potentials put them, and those tagged 2 moved as one body. The undoped stacks' and crystalline oxides' values were calculated beforehand in the DFT code, with the same PAW files. A threshold shift is the vacuum step of a blank, which is the same stack with a layer of HfO₂, less this stack's. The blank's layer has as many cations as this one. What HSE06 adds to the blank is taken from a blank with eight. No cell was tested for whether bonds still join the silica to the hafnia.", "check_against_measurements": "At this dose the method failed its check. With La, Al and Y, mean shifts from the blank were 0.165 V off, where predicting no shift gives 0.166, though the three came out in the measured order. From the stack with no layer, which wasn't the check's zero, they were 0.05 V off. The measured values were interpolated or scaled from other doses, and the other elements and quantities are unchecked at this one. No measured shift was compared for B. No measured shift was compared for Pa.", "limits": "There is no silicon channel, gate metal or fixed charge, and the layer was put at the interface by hand. The potentials have no explicit long-range electrostatics. PET-MAD's energies favour large dipoles more than r²SCAN's do, so it probably exaggerates differences between layers. The slab's free faces can set its gap. The melt's height is fixed by an assumed volume for each oxide, which the added thickness mostly repeats.", "note": "This is one small glass. Its step scatters from glass to glass by 0.6 to 1.2 V, depending on the layer, so only the mean of many is a prediction. A state's shares are as the DFT code divides it among the atoms, and another division would give other shares.", "zero_of_the_shifts": "The blank only adds HfO₂ to HfO₂, which should shift nothing, yet its vacuum step lies 0.21 ± 0.05 V from that of the stack with no layer, for an unknown cause. So the zero of these shifts is unsure by about that much, and those from the blank were mostly more negative than the measured ones.", "threshold_shift_of_all_cells_V": {"mean": -0.231, "standard_error": 0.065, "cells": 126, "mean_from_the_stack_with_no_layer": -0.014}, "r2SCAN": {"vacuum_step_hafnia_less_silica_eV": -1.623, "slab_gap_eV": 2.646, "highest_filled_state_shares": {"Si": 0.03, "O": 0.95, "Hf": 0.01, "Pa": 0.0, "B": 0.0}, "lowest_empty_state_shares": {"Si": 0.0, "O": 0.09, "Hf": 0.0, "Pa": 0.9, "B": 0.0}, "threshold_shift_V": -0.197, "largest_force_left_eV_per_angstrom": 1.009, "dopants": {"B": {"effective_coordination_number": 3.44, "oxygen_bond_angstrom": 1.412, "share_of_its_oxygens_on_Si": 0.0, "share_of_its_oxygens_on_Hf": 0.86}, "Pa": {"effective_coordination_number": 5.2, "oxygen_bond_angstrom": 2.169, "share_of_its_oxygens_on_Si": 0.36, "share_of_its_oxygens_on_Hf": 0.73}}, "Si_O_Si_bridges": 44, "oxygens_on_one_Si": 8, "O_O_bonds": 0}, "structure_from_the_learned_potentials": {"cell_angstrom": [10.5, 10.5, 28.0], "elements": "Si Si Si O O O O O Si O O O O O O O O O Si O Si O O O Si O O O O O Si O Si O O Si Si O Si Si Si O O O Si O O O Si O O Si O Si Si O O O O O O O O Si O O O Si Si O Si Si Hf O O Hf Hf O Hf O O O O O O Hf O Hf O Hf Hf O O Hf Hf O O O O Hf O O Hf O O O O Hf Hf Hf O Hf O O O O O Hf O O O O O Hf O Hf Hf O Hf O O O Hf O Hf O O O O O Hf O O O O Pa O Pa B O O B O O O O", "tags": "101000110010010110110100101010110101100011110110011011010001100101011000122122212221121222221212122211121121112211112121112121221111222221211121111111111111", "positions_angstrom": [[4.884, 8.339, 11.26], [5.356, 6.507, 5.942], [5.431, 1.848, 9.267], [4.18, 5.397, 5.781], [1.628, 4.806, 5.71], [1.114, 8.47, 7.876], [5.086, 3.144, 10.108], [3.447, 2.678, 12.021], [8.049, 5.33, 6.154], [6.78, 2.412, 8.607], [9.803, 1.313, 12.909], [6.089, 2.103, 6.09], [2.906, 4.525, 8.005], [0.706, 9.33, 15.027], [0.042, 10.028, 6.077], [8.215, 3.073, 11.478], [5.214, 4.436, 12.535], [6.75, 5.894, 5.349], [2.826, 5.593, 9.248], [5.0, 6.992, 12.138], [1.043, 8.726, 6.284], [5.561, 8.018, 9.822], [2.514, 9.02, 5.725], [9.442, 9.755, 8.41], [0.67, 1.663, 9.627], [4.476, 9.098, 7.628], [1.888, 0.716, 10.249], [7.927, 3.803, 6.662], [1.897, 9.726, 12.64], [8.487, 1.21, 6.859], [8.489, 4.634, 11.086], [1.755, 1.09, 14.302], [0.017, 8.71, 9.034], [9.931, 5.012, 11.684], [3.513, 2.834, 6.068], [1.98, 9.959, 14.23], [8.89, 1.59, 11.599], [0.571, 7.324, 5.624], [4.574, 1.642, 6.441], [4.758, 7.742, 8.462], [6.146, 0.392, 11.774], [9.761, 1.256, 10.296], [5.506, 0.63, 10.311], [5.704, 9.394, 12.168], [0.358, 5.767, 6.062], [0.941, 3.176, 10.173], [0.768, 8.975, 10.424], [5.62, 6.753, 7.525], [9.351, 6.058, 8.588], [1.402, 5.675, 10.056], [8.731, 4.865, 9.5], [4.083, 9.208, 6.047], [3.731, 5.113, 10.506], [0.88, 4.542, 11.127], [9.804, 0.37, 7.281], [9.631, 7.402, 9.392], [4.896, 7.964, 5.323], [0.142, 5.61, 7.683], [4.504, 1.344, 8.046], [7.728, 0.486, 11.644], [1.608, 4.349, 12.549], [0.369, 1.413, 7.986], [4.37, 0.25, 5.624], [4.316, 3.827, 11.32], [9.456, 5.36, 5.327], [3.433, 8.962, 10.839], [3.315, 7.041, 8.628], [2.031, 9.767, 11.028], [6.039, 5.829, 12.61], [8.207, 6.273, 7.474], [3.06, 4.377, 6.382], [7.349, 2.369, 7.071], [2.387, 2.912, 13.668], [9.877, 5.385, 22.621], [6.38, 8.192, 22.676], [8.111, 5.503, 18.4], [1.13, 9.343, 22.245], [9.879, 0.135, 22.622], [8.128, 4.093, 22.25], [4.541, 6.688, 16.686], [1.129, 7.874, 20.855], [1.127, 5.349, 20.663], [2.878, 5.386, 22.616], [9.13, 3.765, 17.922], [8.774, 8.928, 15.094], [2.879, 1.51, 21.146], [8.182, 7.071, 16.918], [8.131, 9.342, 22.25], [6.376, 2.943, 22.677], [6.378, 1.506, 21.152], [1.128, 4.093, 22.245], [8.126, 2.622, 20.863], [4.602, 3.807, 17.538], [2.88, 6.76, 21.147], [8.027, 2.022, 18.316], [4.637, 0.099, 20.664], [6.409, 6.548, 19.035], [2.88, 8.196, 22.672], [4.634, 5.35, 20.665], [4.629, 4.093, 22.247], [1.042, 1.66, 16.93], [1.604, 7.417, 16.955], [10.085, 7.951, 16.428], [8.129, 7.872, 20.861], [4.075, 2.656, 14.88], [1.71, 4.123, 17.986], [8.128, 5.346, 20.666], [0.96, 0.311, 18.487], [2.941, 2.684, 17.008], [0.129, 3.789, 16.504], [4.631, 7.874, 20.858], [9.876, 1.507, 21.149], [8.698, 0.942, 16.76], [9.826, 1.396, 19.097], [7.494, 0.271, 14.494], [6.316, 1.137, 18.991], [8.128, 0.097, 20.667], [4.77, 5.598, 18.495], [6.378, 5.384, 22.624], [10.409, 5.754, 16.611], [3.056, 6.548, 18.995], [4.235, 1.058, 16.798], [1.127, 0.099, 20.663], [6.434, 6.907, 15.896], [9.882, 8.195, 22.673], [1.186, 5.977, 18.396], [4.632, 9.343, 22.247], [1.126, 2.622, 20.856], [3.372, 8.412, 16.781], [6.585, 2.591, 16.556], [5.079, 9.046, 17.668], [1.934, 3.721, 15.496], [6.38, 6.757, 21.15], [4.629, 2.624, 20.857], [9.878, 6.758, 21.148], [6.379, 0.133, 22.626], [2.88, 0.136, 22.615], [9.701, 2.922, 15.02], [2.877, 2.946, 22.671], [6.521, 6.158, 14.114], [4.549, 0.152, 18.606], [2.646, 9.617, 18.2], [9.879, 2.945, 22.674], [9.849, 6.51, 19.035], [7.334, 5.618, 11.646], [9.731, 0.851, 14.997], [2.862, 1.536, 18.947], [5.508, 1.19, 15.064], [6.148, 3.719, 17.319], [6.344, 8.868, 15.238], [3.327, 9.455, 15.002], [7.523, 9.443, 14.935], [5.619, 1.342, 12.986], [10.34, 9.326, 17.745], [6.726, 3.772, 18.679], [6.568, 5.044, 16.825]]}, "structure_after_r2SCAN": {"cell_angstrom": [10.5, 10.5, 28.0], "elements": "Si Si Si O O O O O Si O O O O O O O O O Si O Si O O O Si O O O O O Si O Si O O Si Si O Si Si Si O O O Si O O O Si O O Si O Si Si O O O O O O O O Si O O O Si Si O Si Si Hf O O Hf Hf O Hf O O O O O O Hf O Hf O Hf Hf O O Hf Hf O O O O Hf O O Hf O O O O Hf Hf Hf O Hf O O O O O Hf O O O O O Hf O Hf Hf O Hf O O O Hf O Hf O O O O O Hf O O O O Pa O Pa B O O B O O O O", "tags": "101000110010010110110100101010110101100011110110011011010001100101011000122122212221121222221212122211121121112211112121112121221111222221211121111111111111", "positions_angstrom": [[4.845, 8.4, 11.209], [5.356, 6.507, 5.942], [5.436, 1.825, 9.267], [4.18, 5.397, 5.781], [1.628, 4.806, 5.71], [1.114, 8.47, 7.876], [4.968, 3.046, 10.161], [3.31, 2.907, 12.194], [8.049, 5.33, 6.154], [6.78, 2.412, 8.607], [9.732, 1.58, 12.939], [6.089, 2.103, 6.09], [2.906, 4.525, 8.005], [0.754, 9.723, 14.844], [0.042, 10.028, 6.077], [8.073, 3.12, 11.438], [5.328, 4.472, 12.463], [6.75, 5.894, 5.349], [2.822, 5.606, 9.226], [4.904, 7.016, 12.046], [1.043, 8.726, 6.284], [5.576, 8.056, 9.805], [2.514, 9.02, 5.725], [9.442, 9.755, 8.41], [0.644, 1.734, 9.614], [4.476, 9.098, 7.628], [1.9, 0.811, 10.157], [7.927, 3.803, 6.662], [2.023, 10.044, 12.556], [8.487, 1.21, 6.859], [8.432, 4.666, 11.045], [1.769, 1.474, 14.246], [0.017, 8.71, 9.034], [9.877, 4.988, 11.659], [3.513, 2.834, 6.068], [2.066, 10.349, 14.124], [8.83, 1.668, 11.603], [0.571, 7.324, 5.624], [4.574, 1.642, 6.441], [4.758, 7.742, 8.462], [6.113, 0.415, 11.803], [9.74, 1.328, 10.321], [5.582, 0.599, 10.29], [5.663, 9.412, 12.16], [0.358, 5.767, 6.062], [0.926, 3.247, 10.185], [0.76, 9.067, 10.421], [5.62, 6.753, 7.525], [9.351, 6.058, 8.588], [1.371, 5.753, 9.965], [8.724, 4.851, 9.47], [4.083, 9.208, 6.047], [3.725, 5.123, 10.481], [0.846, 4.664, 11.055], [9.804, 0.37, 7.281], [9.642, 7.396, 9.407], [4.896, 7.964, 5.323], [0.142, 5.61, 7.683], [4.504, 1.344, 8.046], [7.714, 0.518, 11.764], [1.64, 4.782, 12.451], [0.369, 1.413, 7.986], [4.37, 0.25, 5.624], [4.278, 3.857, 11.342], [9.456, 5.36, 5.327], [3.407, 9.015, 10.758], [3.315, 7.041, 8.628], [2.047, 9.886, 10.955], [6.03, 5.943, 12.521], [8.207, 6.273, 7.474], [3.06, 4.377, 6.382], [7.349, 2.369, 7.071], [2.159, 3.421, 13.742], [10.06, 6.319, 22.501], [6.563, 9.126, 22.556], [8.255, 6.389, 18.292], [1.313, 10.277, 22.125], [10.062, 1.069, 22.502], [8.31, 5.026, 22.13], [4.71, 7.459, 16.555], [1.312, 8.807, 20.735], [1.31, 6.283, 20.543], [3.06, 6.319, 22.497], [9.279, 4.68, 17.78], [8.89, 9.829, 15.18], [3.062, 2.443, 21.027], [8.321, 7.733, 16.652], [8.313, 10.276, 22.13], [6.558, 3.876, 22.557], [6.56, 2.44, 21.032], [1.311, 5.027, 22.125], [8.309, 3.555, 20.743], [4.761, 4.618, 17.529], [3.062, 7.693, 21.027], [8.231, 2.939, 18.278], [4.82, 1.032, 20.544], [6.583, 7.455, 18.93], [3.062, 9.129, 22.552], [4.817, 6.283, 20.545], [4.812, 5.027, 22.127], [1.285, 2.409, 16.805], [1.711, 8.259, 16.996], [10.251, 8.662, 16.359], [8.312, 8.806, 20.741], [4.068, 3.409, 14.711], [1.806, 4.864, 17.919], [8.31, 6.28, 20.547], [1.15, 1.135, 18.381], [3.146, 3.463, 16.972], [0.32, 4.526, 16.389], [4.814, 8.807, 20.739], [10.059, 2.441, 21.03], [8.993, 2.151, 16.618], [10.05, 2.318, 18.986], [7.49, 1.088, 14.77], [6.514, 2.014, 18.868], [8.311, 1.031, 20.547], [4.97, 6.458, 18.403], [6.561, 6.317, 22.504], [10.668, 6.491, 16.416], [3.23, 7.404, 18.856], [4.501, 1.881, 16.643], [1.31, 1.032, 20.543], [6.539, 7.498, 15.628], [10.064, 9.128, 22.553], [1.351, 6.737, 18.316], [4.815, 10.277, 22.128], [1.309, 3.556, 20.736], [3.537, 9.148, 16.805], [6.72, 3.49, 16.482], [5.255, 9.842, 17.62], [2.182, 4.559, 15.482], [6.563, 7.69, 21.031], [4.812, 3.557, 20.738], [10.061, 7.692, 21.029], [6.562, 1.067, 22.506], [3.063, 1.069, 22.496], [10.473, 3.518, 14.641], [3.059, 3.879, 22.551], [6.47, 6.381, 14.016], [4.772, 0.995, 18.464], [2.839, 10.48, 18.16], [10.062, 3.878, 22.554], [10.015, 7.448, 18.828], [7.346, 5.74, 11.583], [10.022, 1.422, 15.036], [3.072, 2.417, 18.832], [5.743, 2.316, 14.856], [6.268, 4.544, 17.329], [6.546, 9.407, 15.004], [3.375, 9.93, 14.972], [7.602, 10.21, 14.984], [5.532, 1.44, 12.928], [10.49, 10.321, 17.434], [6.887, 4.624, 18.667], [6.665, 5.863, 16.841]]}, "run_times": ["melt and quench of 2 cells with the learned potential PET-MAD, 64 runs (156 atoms): 2,902 to 4,770 s each on 4 vCPUs (AMD EPYC).", "r²SCAN relaxation, 127 runs (156 atoms): 248 to 3,036 s each on 16 vCPUs (AMD EPYC, Intel Xeon).", "HSE06 single point, 4 runs (156 atoms): 382 to 562 s each on 16 vCPUs (AMD EPYC)."]}